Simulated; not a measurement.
{"step": "SiBrCl3* → SiBrCl2* + Cl*", "face": "ScSi(010)", "about": "Part of a network of reactions for the thermal atomic layer deposition of ScSi on itself. The slab was cut from the crystal at rev-vdW-DF2's lattice (a = 3.975, b = 9.870, c = 3.658 Å), and is 7.6 Å thick, with its lowest 50% of atoms held and Sc and Si outermost. In rev-vdW-DF2 it had the lowest surface energy of 26 endings of 9 low-index faces that aren't polar, each in its smallest cell, at chemical potentials midway between those of the film's equilibria with its two neighbouring solids. In rev-vdW-DF2's tests of this slab with Cl, CO and an adatom, a finer k-mesh than the energies' moved an energy of adsorption by up to 0.01 eV (0.6%), a wider cell (where the site was the same) by 0.007 eV (0.3%), and more held layers by 0.02 eV (1.1%), where the percentages are of those energies' mean size. Its low work function can bring the program's warning of density in the vacuum, but 7.5 Å more vacuum moved the energies of HN(CH₃)₂, CH₃ and Br by at most 0.001 eV (0.1% of their binding).", "method": "Plane-wave PAW DFT in our DFT code. rev-vdW-DF2 made the structures and vibrations, from starts that learned potentials proposed, and r²SCAN+rVV10, optB88-vdW and RPBE are single points on those structures. optB88-vdW is close kin to rev-vdW-DF2, so their agreement shows little, and RPBE has no dispersion, so it binds large fragments too weakly. A star marks what is adsorbed. Each fragment is alone in its cell on a clean face, where a film that grows is crowded and rough. Energies are electronic, with no zero-point energy unless they say so. The slab is Sc32Si32, with its lowest 32 atoms held, in a cell of 1.16 nm² by 27.5 Å, with a dipole correction. Its k-mesh is 2×2 shifted for structures and 3×3 for energies, which are extrapolated from a Gaussian smearing of 0.2 eV. Each energy had a search for lower electronic states. rev-vdW-DF2's also tested for a magnet, and the other methods have spin only where it found one. Wavenumbers are with the slab held still, so by the reduced mass the stretch of a bond to one of its atoms is too low, by up to about half where that atom is much the lighter. Reactants and products are each at their lowest found, and apart, from runs that aren't among those timed here. For a metal complex that any cycle doses, a whole silane, H2, O2, O3 and N2O, that is only among the forms in which it lands from the gas. Free molecules and solids were relaxed in rev-vdW-DF2 too, in cells and meshes of their own, and each method has one cutoff for them and the slab. Atoms count as bonded within 1.22 times the sum of their covalent radii plus 0.1 Å, and hollows of different stacking aren't told apart.", "search": "The learned potential PET-MAD began 18 scans and 40 guesses with the bonds half made, and refined the lowest, which it also tried at 24 other places. Another learned potential climbed from 32 copies of the lowest tops. DFT tried 3 of the lowest paths, and a lower one may exist. Moves between sites and conformers are taken to be faster than the step. One calculator jumped between all these structures, which is the likely cause of any warning on its trajectory's energy.", "known_errors": ["Against 15 barriers of small molecules on Ru, Rh, Ir and NiAl, derived from measurements (three are those of functionals that match molecular beams, one of them RPBE), the mean absolute error was 0.41 eV (46% of the mean size) in rev-vdW-DF2, 0.50 (55%) in r²SCAN+rVV10, 0.35 (39%) in optB88-vdW and 0.16 (18%) in RPBE. On average rev-vdW-DF2 put the 7 from the gas 0.56 eV (77%) too low, the 5 splittings on the surface 0.29 eV (31%) too low and the 3 recombinations 0.28 eV (22%) too high. In rev-vdW-DF2, 29 differences between them of over 0.2 eV (0.87 on average) were 58% off, and 86% had the right sign. So rev-vdW-DF2 missed our pass mark (0.2 eV and 25%, with differences under 50% off and 85% right in sign). RPBE met it. Trends between faces are barely tested. No measured case had a halogen, a precursor or a large ligand, or was on Mo or a silicide.", "A random 162 steps were searched again on PET-MAD alone, about three times as hard and from another seed. In rev-vdW-DF2 its top was over 0.1 eV lower (about 14% of a typical barrier) in 24, and that much higher in 11. Only 10 of the lower ones were converged saddles that lead to the products, and those were at most 0.5 eV lower.", "As a test of the program alone, VASP made r²SCAN+rVV10 single points on the same structures for 1099 steps of smaller fragments without spin. Its barriers differed from our DFT code's by a mean 0.004 eV (0.6% of their mean size), and by at most 0.03."], "outcome": "On the lowest proposed path DFT found no saddle, and its start relaxed straight to the products. The top is no stationary point: DFT relaxed it with its reacting coordinates held where PET-MAD's path was highest, and with springs on any other bond within the adsorbate that was about to part.", "in_rev-vdW-DF2": {"apart": {"Cl*": "Cl to 2 Sc", "SiBrCl2*": "Cl to 1 Sc; Si to 1 Sc; Br to 2 Sc"}, "along_the_path": {"top": {"eV_against_the_top_on_the_structures_mesh": 0.0, "parting_Si2–Cl3_Å": 2.09, "bonded": "Cl to 1 Sc"}, "after": {"eV_against_the_top_on_the_structures_mesh": -3.45, "parting_Si2–Cl3_Å": 3.56, "bonded": "Cl to 2 Sc (×2); Si to 1 Sc; Cl to 1 Sc"}}, "at_the_top": {"bonds_to_the_slab_Å": {"Cl3–Sc(s)": [2.77]}, "own_bonds_Å": {"Cl1–Si2": 2.06, "Si2–Cl3": 2.09, "Si2–Cl4": 2.06, "Si2–Br5": 2.23}, "bader_charge_e": -0.3, "bader_charges_e": {"Cl1": -0.72, "Si2": 2.6, "Cl3": -0.8, "Cl4": -0.76, "Br5": -0.62}, "work_function_eV": {"clean": 2.93, "with_it": 3.25}, "d_band_centre_of_the_bonded_atoms_when_clean_eV": 1.38, "largest_move_of_a_slab_atom_Å": 0.04, "wavenumbers_cm-1": "25i 15i 9 13 34 56 98 114 133 160 167 243 469 518 548", "structure_Å": "Cl1 0.00 0.00 5.36; Si2 -1.74 -0.26 4.29; Cl3 -1.72 1.13 2.73; Cl4 -1.77 -2.16 3.48; Br5 -3.53 0.08 5.58; Sc(s) -1.85 0.48 0.04"}}, "notes": ["SiBrCl3* has no energy, as it relaxed to SiCl* + Br* + 2 Cl*."], "doubts": ["Some of these results are doubtful; see the notes after them."], "notes_on_the_results": {"doubts": ["On PET-MAD the molecule broke as it landed in 91 of 112 tries, so it probably also has a faster way to split than this one."]}, "run_times": ["a search for a fragment's poses with the learned potential PET-MAD (69 atoms): 697 s on 16 vCPUs (Intel Xeon).", "a search for a step's saddles with the learned potential PET-MAD (69 atoms): 2,326 s on 16 vCPUs (Intel Xeon).", "rev-vdW-DF2 search for a saddle and its ends in our DFT code, with the learned potential PET-MAD choosing the steps, 2 runs (69 atoms): 1,241 to 2,698 s each on 16 vCPUs (AMD EPYC).", "rev-vdW-DF2 relaxation of a slab in our DFT code (64 atoms): 66 s on 16 vCPUs (Intel Xeon).", "rev-vdW-DF2 single point on a slab in our DFT code, with a search for lower electronic states, 3 runs (64 to 69 atoms): 44 to 1,153 s each on 16 vCPUs (Intel Xeon).", "r²SCAN+rVV10 single point on a slab in our DFT code, with a search for lower electronic states, 2 runs (64 to 69 atoms): 153 to 309 s each on 16 vCPUs (AMD EPYC, Intel Xeon).", "optB88-vdW single point on a slab in our DFT code, with a search for lower electronic states, 2 runs (64 to 69 atoms): 57 to 68 s each on 16 vCPUs (Intel Xeon).", "RPBE single point on a slab in our DFT code, with a search for lower electronic states, 2 runs (64 to 69 atoms): 38 to 46 s each on 16 vCPUs (AMD EPYC).", "searches for saddles and their ends with a learned potential, and not DFT (69 atoms): 32 s on one shared H100.", "rev-vdW-DF2 force constants of an adsorbate by finite differences in our DFT code (69 atoms): 2,740 s on 16 vCPUs (Intel Xeon)."]}